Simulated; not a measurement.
{"formula": "YScPt4In2", "space_group": "P-6m2", "property": "orbital make-up of the electronic states", "method": {"name": "r²SCAN, with Löwdin's projections of the states", "program": "our DFT code", "known_error": "In our tests on 61 crystals, our DFT code and VASP agreed within 0.05 eV on a centre and 1 point on a share nine times in ten, but another choice of orbitals often changes a share by 10 to 60% of itself, and typically moves a centre by 0.1 eV, or by 0.3 for an early metal's d and 0.7 for a metal's p."}, "notes": ["Our DFT code projects the states on free atoms' orbitals, made orthogonal by Löwdin's method, and our own script averages over energy, so counts and shares are approximate.", "A shell's centre is the mean energy of the middle 80% of its filled states, over all its element's atoms, and its marks are the means around their 10% and 90% points. Its count includes its share of the bonds, so a formally empty shell has one too.", "Energies are from the Fermi level, and states are counted down to −12 eV, or −17 for Y 4d, Sc 3d, In 5s and In 5p. A shell may have gaps between its marks, so its centre is a mean and needn't be a level. Weight in a distant band can pull a mark far out, and the centre too.", "Densities of states are of both spins, and are converged to about 5%, except beside narrow peaks and in dips. Those at the Fermi level are averaged over about 0.1 eV, so beside a steep edge they take in its tail.", "The rest of the states lies in shells that aren't named, such as most elements' outer s, or in no orbital, as between the atoms. Most metals' empty p shells aren't projected on, so their neighbours' counts and shares take in part of that weight.", "The d shells of Y and Sc are wide enough to take in part of the neighbours' states, so their weight in the filled states and at the Fermi level can be too high.", "These states are calculated without spin–orbit coupling, which would split In 5p and Pt 5d."], "values": {"filled_shells": {"Y 4d": {"electrons_per_atom": 2.0, "centre_eV": -2.81, "lower_mark_eV": -6.0, "upper_mark_eV": -0.4}, "Sc 3d": {"electrons_per_atom": 1.7, "centre_eV": -2.49, "lower_mark_eV": -5.5, "upper_mark_eV": -0.3}, "Pt 5d": {"electrons_per_atom": 9.0, "centre_eV": -3.3, "lower_mark_eV": -4.9, "upper_mark_eV": -1.6}, "In 5s": {"electrons_per_atom": 1.2, "centre_eV": -6.31, "lower_mark_eV": -8.4, "upper_mark_eV": -1.3}, "In 5p": {"electrons_per_atom": 2.2, "centre_eV": -3.54, "lower_mark_eV": -6.2, "upper_mark_eV": -0.4}}, "states_at_the_fermi_level_per_eV_per_atom": 0.56, "mean_states_per_eV_per_atom_in_ranges_from_the_fermi_level": {"−1.5 to 0 eV": 0.53, "−0.3 to 0 eV": 0.47, "0 to 0.3 eV": 0.57, "0 to 1.5 eV": 0.44}, "shares_at_the_fermi_level_percent": {"In 5p": 32, "Pt 5d": 21, "Sc 3d": 17, "Y 4d": 13, "In 5s": 2, "the rest": 15}, "states_at_the_fermi_level_per_eV_per_atom_of_its_element": {"Y 4d": 0.59, "Sc 3d": 0.76, "Pt 5d": 0.23, "In 5s": 0.046, "In 5p": 0.71}}, "structure": {"cell": {"a": 4.512, "c": 8.817}, "sites": [["Y", "1a", 0, 0, 0], ["Sc", "1d", "1/3", "2/3", 0.5], ["Pt", "2g", 0, 0, 0.3465], ["Pt", "2h", "1/3", "2/3", 0.1646], ["In", "2i", "2/3", "1/3", 0.2585]], "relaxed_in": "r²SCAN", "starting_structure": "a calculated one from the Open Quantum Materials Database"}, "ground_state": {"method": "r²SCAN", "program": "our DFT code", "energy_above_hull_meV_per_atom": 22, "magnetic_order": "none"}, "notes_on_the_results": {"notes": ["Within 1.5 eV of the Fermi level the density of states, per eV and atom and averaged over about 0.1 eV, is highest (1.24) at the lower end of that range. Within 1.5 eV of the Fermi level it is lowest (0.19) at +0.85 eV."]}, "run_times": {"this_property": ["Our DFT code, r²SCAN single point with density of states (8 atoms, 324 k-points, 2,312-point k-mesh for the density of states): 75 s on 4 vCPUs (AMD EPYC)."]}}